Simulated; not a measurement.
{"formula": "YCrO4", "space_group": "I4_1/amd", "property": "the elastic constants, and the bulk, shear and Young's moduli", "method": {"name": "small strains, starting from the crystal as relaxed in BLYP", "program": "our DFT code", "run_in": "BLYP", "as_run": ["Our DFT code strained the relaxed crystal, in BLYP."], "in_general": "The cell is strained slightly along each independent direction, its atoms are relaxed, and the elastic constants are read from the stresses, in the ground state's own method and magnetic order. The moduli are Hill's means for a dense polycrystal at 0 K. They say how a perfect crystal gives at first, and nothing of when it yields or breaks. Our DFT code, VASP or ABINIT gives the forces and stresses, and our own scripts fit the constants to them. Outside our DFT code they also relax the atoms, and they correct VASP's stress for its cutoff.", "caveats": ["The ground state's runs didn't search the filling of the open d or f shell, so a state of lower energy, perhaps with a gap, may have been missed."]}, "notes": ["Our DFT code strained the relaxed crystal, in BLYP."], "values": {"bulk_modulus_in_GPa": 118, "shear_modulus_in_GPa": 45, "Young's_modulus_in_GPa": 120}, "structure": {"origin_choice": 2, "cell": {"a": 7.234, "c": 6.339}, "sites": [["Y", "4a", 0, 0.75, 0.125], ["Cr", "4b", 0, 0.25, 0.375], ["O", "16h", 0, 0.0675, 0.202]], "relaxed_in": "BLYP", "starting_structure": "a measured one from the Crystallography Open Database"}, "notes_on_the_results": {"notes": ["Elastic constants in GPa (atoms relaxed under strains of about 2%, x along a and y in the plane of a and b): C₁₁ = 195, C₁₂ = 50.0, C₁₃ = 80.4, C₃₃ = 274, C₄₄ = 44.6, C₆₆ = 17.7.", "A polycrystal, by Hill's mean: bulk modulus 118 GPa, shear modulus 45.2 GPa, Young's modulus 120 GPa, Poisson's ratio 0.33."]}, "run_times": {"this_calculation": ["Our DFT code, BLYP relaxation in a fixed cell for the elastic constants, 5 runs (12 atoms, 11×11×11 k-mesh, spin-polarised): from 17 s (2 steps) to 2.5 min (7 steps) on 16 vCPUs (AMD EPYC), summing to 7.9 min."]}}